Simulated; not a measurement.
{"formula": "Rb2PaS3", "space_group": "C2/m", "property": "band gap", "method": {"name": "HSE06, without phonons or spin–orbit coupling", "program": "dft", "known_error": "We have no test on such magnets, and in our tests on four magnetic dioxides of actinides HSE06 missed the measured gap by 0.3 eV on average."}, "notes": ["Spin–orbit coupling, which is left out, splits a partly filled f shell, and may change this gap markedly.", "Coordinates of k are in the reciprocal axes of the conventional cell.", "The remaining notes are on the crystal's structure and ground state.", "Few compounds of Pa have been made, so a missing competing phase is likelier than usual.", "A partly filled 5f shell has several states in r²SCAN, and a calculation can end in one that is up to 0.1 eV per atom above the lowest, with another gap and another ranking of the magnetic orders.", "r²SCAN puts the filled 5f levels of protactinium too high and the empty ones too low, so the real gap may be much wider than r²SCAN's.", "r²SCAN+rVV10 can choose the wrong magnetic order, or give one to a crystal that really has none."], "caution": "The crystal's structure or ground state is in some doubt; see the notes after the results.", "values": {"band_gap_eV": 2.45, "gap_type": "direct", "valence_top_at": "zone-boundary point k = (0, 1, 0)", "conduction_bottom_at": "zone-boundary point k = (0, 1, 0)", "least_direct_gap_eV": 2.45, "band_gap_with_spin_orbit_eV": null}, "structure": {"cell": {"a": 7.428, "b": 12.815, "c": 7.993, "beta": 108.19}, "sites": [["Rb", "2a", 0, 0, 0], ["Rb", "2d", 0, 0.5, 0.5], ["Rb", "4g", 0, 0.3484, 0], ["Pa", "4h", 0, 0.1679, 0.5], ["S", "4i", 0.1882, 0, 0.6976], ["S", "8j", 0.2403, 0.1904, 0.2967]], "relaxed_in": "r²SCAN+rVV10", "starting_structure": "a calculated one from the Alexandria database"}, "ground_state": {"method": "r²SCAN+rVV10", "program": "dft", "energy_above_hull_meV_per_atom": 0, "band_gap_eV": 0.87, "band_gap_with_spin_orbit_eV": 0.67, "magnetic_order": "antiferromagnetic"}, "notes_on_the_results": {"notes": ["HSE06 with spin–orbit coupling isn't set up here for magnets. The change that the coupling makes in r²SCAN+rVV10 would leave a gap of 2.25 eV, but what it does to this partly filled shell there needn't hold in HSE06.", "The remaining notes are on the crystal's structure and ground state.", "The ground state's moments on protactinium are the spins alone, without the orbital moments that spin–orbit coupling brings. The real moments on protactinium, and their order, may be quite different, or they may vanish."]}, "run_times": {"this_property": ["HSE06 single point with band energies, 2 runs (12 atoms, 3×3×3 k-mesh, bands at 5 k-points, spin-polarised): 2.5 to 4.9 min each on 16 vCPUs.", "PBEsol+U single point, 3 runs (12 atoms, 8 k-points, spin-polarised): 27 to 97 s each on 4 vCPUs (Intel Xeon), summing to 2.6 min.", "PBEsol+U search for the lowest filling of the orbitals (12 atoms, 8 k-points, spin-polarised, light settings): 3.0 min on 4 vCPUs (Intel Xeon).", "Together these used 2.3 vCPU-hours."]}}